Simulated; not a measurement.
{"formula": "Ba2Au5Zn5", "space_group": "Amm2", "property": "electric field gradients and quadrupole couplings", "method": {"name": "r²SCAN", "program": "dft", "known_error": "These runs use's own PAW data, which differ from the ground state's."}, "notes": ["The gradients are for atoms at rest. Vzz is the tensor's principal value of largest size. A coupling is the size of eQVzz/h, for the isotope's tabulated quadrupole moment Q (Stone, IAEA, INDC(NDS)-0833, 2021). A site's number counts its element's sites in the structure's order.", "Spin–orbit coupling is left out, which can move the gradients at and beside Au. In our tests it moved some heavy elements' by next to nothing, and Bi's in Bi₂Se₃ by over half."], "caution": "Some of these results are doubtful; see the notes after them.", "values": {"sites": {"Ba1": {"Vzz_1e21_V_per_m2": 6.89, "asymmetry": 0.46, "isotope": "137Ba", "quadrupole_coupling_size_MHz": 39.3, "highest_NQR_line_MHz": 20.3}, "Ba2": {"Vzz_1e21_V_per_m2": 7.8, "asymmetry": 0.4, "isotope": "137Ba", "quadrupole_coupling_size_MHz": 44.5, "highest_NQR_line_MHz": 22.8}, "Au1": {"Vzz_1e21_V_per_m2": -17.8, "asymmetry": 0.87, "Vzz_axis": "along b", "isotope": "197Au", "quadrupole_coupling_size_MHz": 235, "highest_NQR_line_MHz": 131}, "Au2": {"Vzz_1e21_V_per_m2": -22.7, "asymmetry": 0.79, "Vzz_axis": "at 33° to its shortest bond (to Zn)", "isotope": "197Au", "quadrupole_coupling_size_MHz": 300, "highest_NQR_line_MHz": 165}, "Au3": {"Vzz_1e21_V_per_m2": -22.2, "asymmetry": 0.57, "Vzz_axis": "at 22° to its shortest bond (to Zn)", "isotope": "197Au", "quadrupole_coupling_size_MHz": 293, "highest_NQR_line_MHz": 154}, "Zn1": {"Vzz_1e21_V_per_m2": -4.15, "asymmetry": 0.15, "isotope": "67Zn", "quadrupole_coupling_size_MHz": 12.2, "highest_NQR_line_MHz": 3.65}, "Zn2": {"Vzz_1e21_V_per_m2": 1.85, "asymmetry": 0.8, "isotope": "67Zn", "quadrupole_coupling_size_MHz": 5.47, "highest_NQR_line_MHz": 1.5}}}, "structure": {"cell": {"a": 5.454, "b": 10.854, "c": 8.568}, "sites": [["Ba", "2a", 0, 0, 0], ["Ba", "2b", 0.5, 0, 0.3396], ["Au", "2a", 0, 0, 0.608], ["Au", "4d", 0, 0.1869, 0.3791], ["Au", "4e", 0.5, 0.1811, 0.9438], ["Zn", "2b", 0.5, 0, 0.7418], ["Zn", "8f", 0.2526, 0.2052, 0.6624]], "relaxed_in": "r²SCAN", "starting_structure": "a guess, made by putting other elements into another crystal's structure, and relaxing or resizing it with learned potentials"}, "ground_state": {"method": "r²SCAN", "program": "dft", "energy_above_hull_meV_per_atom": 0, "magnetic_order": "none"}, "notes_on_the_results": {"notes": ["By Löwdin's projections in the DFT code, Au1's d orbitals hold 9.75 electrons, and dxy + dx²−y² − (dxz + dyz)/2 − dz² is +0.02, with z along the axis of Vzz; Au2's d orbitals hold 9.76 electrons, and dxy + dx²−y² − (dxz + dyz)/2 − dz² is +0.02, with z along the axis of Vzz; Au3's d orbitals hold 9.76 electrons, and dxy + dx²−y² − (dxz + dyz)/2 − dz² is +0.03, with z along the axis of Vzz. These counts move charge from anions to cations, so they compare only between sites with like neighbours, and to about 0.03 electron. A positive imbalance makes Vzz more positive, but uneven p orbitals, which aren't counted, often outweigh it.", "The gradient at Au1, Au2 and Au3 is less sure than the known error says. Those of linear gold(I) were 11 to 38% too small, and those of square-planar gold(III) up to 1.9 mm/s off, most of all where the measured one is near zero.", "At Ba1, Ba2, Zn1 and Zn2, a coarser mesh of k-points may change the gradient by up to a quarter, or by 0.04 × 10²¹ V/m² where it is small.", "Where the asymmetry is near 1, Vzz's sign and axis say little."]}, "run_times": {"this_property": ["r²SCAN single point with electric field gradients (12 atoms, 720 k-points): 2.0 min on 4 vCPUs (Intel Xeon).", "r²SCAN single point with electric field gradients on a coarser k-mesh as a check (12 atoms, 360 k-points): 1.7 min on 4 vCPUs (Intel Xeon).", "r²SCAN single point (12 atoms, 360 k-points): 31 s on 16 vCPUs (AMD EPYC).", "Together these used 23 vCPU-minutes."]}}